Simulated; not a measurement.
{"material": "amorphous SiO₂/largely crystalline HfO₂ with an oxide layer of 50% Pm and 50% Zr, at 3.6×10¹⁴ cations/cm²", "family": "thinner and thicker dipole layers between amorphous silica and largely crystalline hafnia", "design": {"dopant": "Pm", "codopant": "Zr", "share": 50, "cations": 4}, "added_cations_1e14_per_cm2": {"Pm": 1.81, "Zr": 1.81}, "method": "Learned potentials made this structure. NEP89 quenched the two films, and PET-MAD relaxed them, and then, with every mass set to 25 u, melted the middle of the stack at 5000 K, held it at 3200 K for 4.5 ps, cooled it to 1400 K in 9 ps and then to 100 K, and relaxed it. r²SCAN in our DFT code at 500 eV (PAW, Γ point, dipole correction) then relaxed it for up to 12 steps, towards 0.12 eV/Å. Atoms tagged 0 stayed where the potentials put them, and those tagged 2 moved as one body. The undoped stacks' and crystalline oxides' values were calculated beforehand in our DFT code, with the same PAW files. A threshold shift is the vacuum step of a blank, which is the same stack with a layer of HfO₂, less this stack's. The learned potential is poor for open 4f shells, so it melted La in place of Pm, and only the DFT relaxation tells the two apart. There Pm is trivalent, with its 4f electrons held in the core, so their levels are left out of the gap. The blank's layer has as many cations as this one. What HSE06 adds to the blank is taken from a blank with eight. No cell was tested for whether bonds still join the silica to the hafnia.", "check_against_measurements": "At this dose the method failed its check. With La, Al and Y, mean shifts from the blank were 0.165 V off, where predicting no shift gives 0.166, though the three came out in the measured order. From the stack with no layer, which wasn't the check's zero, they were 0.05 V off. The measured values were interpolated or scaled from other doses, and the other elements and quantities are unchecked at this one. No measured shift was compared for Pm. No measured shift was compared for Zr.", "limits": "There is no silicon channel, gate metal or fixed charge, and the layer was put at the interface by hand. The potentials have no explicit long-range electrostatics. PET-MAD's energies favour large dipoles more than r²SCAN's do, so it probably exaggerates differences between layers. The slab's free faces can set its gap. The melt's height is fixed by an assumed volume for each oxide, which the added thickness mostly repeats.", "note": "This is one small glass. Its step scatters from glass to glass by 0.6 to 1.2 V, depending on the layer, so only the mean of many is a prediction. A state's shares are as our DFT code divides it among the atoms, and another division would give other shares.", "caution": "Some of these results are doubtful; see the notes after them.", "zero_of_the_shifts": "The blank only adds HfO₂ to HfO₂, which should shift nothing, yet its vacuum step lies 0.21 ± 0.05 V from that of the stack with no layer, for an unknown cause. So the zero of these shifts is unsure by about that much, and those from the blank were mostly more negative than the measured ones.", "threshold_shift_of_all_cells_V": {"mean": -0.258, "standard_error": 0.069, "cells": 127, "mean_from_the_stack_with_no_layer": -0.045}, "r2SCAN": {"vacuum_step_hafnia_less_silica_eV": -1.073, "slab_gap_eV": 4.429, "highest_filled_state_shares": {"O": 0.93, "Si": 0.0, "Hf": 0.02, "Zr": 0.03, "Pm": 0.02}, "lowest_empty_state_shares": {"O": 0.39, "Si": 0.0, "Hf": 0.61, "Zr": 0.0, "Pm": 0.0}, "threshold_shift_V": -0.66, "largest_force_left_eV_per_angstrom": 0.224, "dopants": {"Pm": {"effective_coordination_number": 5.64, "oxygen_bond_angstrom": 2.428, "share_of_its_oxygens_on_Si": 0.46, "share_of_its_oxygens_on_Hf": 0.54}, "Zr": {"effective_coordination_number": 4.97, "oxygen_bond_angstrom": 2.084, "share_of_its_oxygens_on_Si": 0.2, "share_of_its_oxygens_on_Hf": 0.6}}, "Si_O_Si_bridges": 43, "oxygens_on_one_Si": 10, "O_O_bonds": 0}, "structure_from_the_learned_potentials": {"cell_angstrom": [10.5, 10.5, 28.0], "elements": "O O O O Si O O Si Si Si O O Si O O O O Si Si O O O O O Si Si O Si O O O O O Si Si Si O Si Si Si Si O O O O O O Si O O O O O O O O O O Si Si Si O O Si O O Si O O O Si O O O O O Hf O O Hf O O O O Hf O O O O O O O Hf O Hf O Hf O O Hf O O Hf Hf Hf Hf O Hf Hf O O Hf O O Hf O O O O O O Hf Hf O Hf O O O O O Hf Hf Hf O O Hf O Hf O O Hf O O O O O Zr O O Pm O Zr O Pm O", "tags": "10110100000110001001000101100101011111111000110110010101111011101001000121111222212212211111221112221112111221121212212121112112121222221221122211111111111", "positions_angstrom": [[1.659, 9.916, 10.29], [8.428, 9.501, 7.507], [1.184, 2.576, 9.741], [1.233, 9.423, 13.03], [6.46, 1.243, 6.03], [4.043, 6.447, 12.336], [7.334, 5.438, 5.748], [0.918, 10.482, 6.545], [5.293, 10.36, 8.275], [8.407, 6.592, 6.206], [3.147, 2.494, 6.114], [9.779, 5.525, 13.221], [6.715, 8.033, 11.117], [2.041, 4.934, 6.084], [6.105, 4.55, 7.997], [6.341, 0.931, 7.623], [5.128, 10.409, 9.863], [0.314, 2.493, 8.357], [7.405, 8.448, 8.202], [5.725, 10.006, 15.727], [0.814, 1.424, 7.267], [8.409, 8.034, 5.375], [5.873, 8.886, 7.814], [4.571, 5.138, 10.226], [0.693, 5.272, 6.952], [5.008, 10.248, 11.466], [5.137, 1.309, 11.998], [3.574, 0.929, 6.159], [9.287, 2.164, 8.75], [5.342, 2.769, 9.786], [3.861, 0.274, 7.634], [3.601, 9.722, 11.986], [2.281, 0.068, 5.647], [0.452, 9.439, 9.335], [2.023, 10.149, 11.869], [0.678, 5.242, 12.51], [6.336, 4.572, 17.871], [1.21, 6.695, 9.722], [8.99, 1.287, 10.098], [3.425, 6.2, 13.797], [2.015, 2.844, 15.486], [7.872, 6.982, 7.698], [10.147, 10.115, 5.596], [5.003, 0.852, 5.361], [6.267, 9.368, 11.991], [0.154, 7.918, 9.762], [0.218, 3.897, 7.616], [6.159, 2.294, 11.098], [2.534, 1.545, 16.395], [9.927, 5.966, 6.18], [1.153, 6.205, 8.179], [5.316, 7.588, 10.409], [7.592, 0.254, 5.37], [1.895, 1.287, 11.961], [3.555, 4.084, 8.124], [7.453, 1.454, 10.58], [2.759, 7.098, 10.038], [6.313, 3.399, 12.256], [0.88, 2.356, 11.336], [6.264, 4.364, 6.366], [4.116, 6.59, 10.745], [9.655, 10.352, 9.751], [0.789, 5.733, 10.954], [4.898, 4.13, 9.038], [9.802, 1.871, 11.411], [6.743, 2.852, 5.916], [3.355, 4.049, 6.499], [0.878, 3.629, 12.313], [0.94, 9.397, 7.749], [4.732, 4.597, 5.81], [8.635, 9.6, 5.898], [7.589, 8.477, 9.819], [4.634, 9.563, 20.824], [8.252, 9.778, 16.897], [3.369, 7.802, 19.099], [6.557, 7.652, 14.934], [4.744, 4.32, 16.664], [7.403, 0.816, 22.584], [2.105, 9.561, 20.618], [0.863, 2.563, 22.206], [7.403, 7.819, 22.595], [8.321, 2.548, 16.92], [7.403, 4.312, 22.59], [4.96, 4.317, 22.632], [4.749, 3.085, 13.653], [4.959, 7.811, 22.635], [4.638, 2.565, 20.819], [8.53, 7.858, 19.048], [8.484, 0.826, 18.984], [8.567, 4.236, 18.988], [3.38, 4.342, 19.0], [6.043, 0.597, 18.262], [6.108, 2.564, 22.213], [9.881, 9.562, 20.827], [4.967, 8.016, 16.119], [1.547, 7.645, 17.325], [6.98, 2.561, 18.489], [4.961, 0.816, 22.635], [7.354, 6.072, 20.635], [6.106, 9.563, 22.216], [3.53, 7.493, 14.73], [9.083, 8.219, 14.458], [9.672, 0.838, 17.229], [0.858, 6.064, 22.209], [2.336, 2.659, 18.423], [2.244, 9.349, 18.404], [7.493, 4.627, 14.52], [3.52, 7.813, 21.104], [6.102, 6.064, 22.216], [4.371, 4.943, 14.429], [8.841, 5.803, 16.882], [8.767, 7.815, 21.117], [0.87, 4.922, 18.267], [7.353, 9.565, 20.631], [7.607, 6.158, 18.368], [4.637, 6.065, 20.816], [10.215, 4.317, 22.637], [9.729, 0.411, 15.243], [2.156, 7.817, 22.582], [4.851, 2.623, 17.826], [9.883, 6.067, 20.823], [2.467, 6.151, 18.316], [7.248, 9.436, 18.549], [3.134, 0.801, 18.867], [3.523, 4.315, 21.101], [7.477, 0.907, 13.912], [2.688, 3.941, 16.551], [2.11, 2.566, 20.618], [6.261, 7.781, 17.806], [2.156, 4.31, 22.575], [4.577, 0.812, 16.826], [3.525, 0.814, 21.101], [8.771, 4.316, 21.116], [10.216, 0.815, 22.635], [9.886, 2.567, 20.823], [0.861, 9.561, 22.208], [0.616, 10.047, 17.526], [8.773, 0.815, 21.113], [2.156, 0.811, 22.572], [4.156, 6.212, 17.011], [9.874, 4.134, 17.354], [2.107, 6.07, 20.622], [10.214, 7.812, 22.639], [7.358, 2.569, 20.629], [7.376, 6.981, 12.111], [1.87, 5.772, 13.515], [7.719, 9.753, 14.913], [0.385, 2.329, 18.069], [3.632, 9.477, 16.944], [0.674, 8.871, 15.184], [5.247, 2.497, 15.392], [8.012, 6.439, 13.957], [2.817, 2.761, 14.075], [8.707, 2.725, 14.079], [0.411, 3.21, 15.496]]}, "structure_after_r2SCAN": {"cell_angstrom": [10.5, 10.5, 28.0], "elements": "O O O O Si O O Si Si Si O O Si O O O O Si Si O O O O O Si Si O Si O O O O O Si Si Si O Si Si Si Si O O O O O O Si O O O O O O O O O O Si Si Si O O Si O O Si O O O Si O O O O O Hf O O Hf O O O O Hf O O O O O O O Hf O Hf O Hf O O Hf O O Hf Hf Hf Hf O Hf Hf O O Hf O O Hf O O O O O O Hf Hf O Hf O O O O O Hf Hf Hf O O Hf O Hf O O Hf O O O O O Zr O O Pm O Zr O Pm O", "tags": "10110100000110001001000101100101011111111000110110010101111011101001000121111222212212211111221112221112111221121212212121112112121222221221122211111111111", "positions_angstrom": [[1.854, 9.962, 10.184], [8.428, 9.501, 7.507], [1.207, 2.551, 9.722], [1.281, 9.282, 12.79], [6.46, 1.243, 6.03], [3.925, 6.618, 12.175], [7.334, 5.438, 5.748], [0.918, 10.482, 6.545], [5.293, 10.36, 8.275], [8.407, 6.592, 6.206], [3.147, 2.494, 6.114], [9.777, 5.431, 13.147], [6.78, 8.048, 11.07], [2.041, 4.934, 6.084], [6.105, 4.55, 7.997], [6.341, 0.931, 7.623], [5.133, 10.37, 9.859], [0.314, 2.493, 8.357], [7.405, 8.448, 8.202], [6.007, 10.208, 15.317], [0.814, 1.424, 7.267], [8.409, 8.034, 5.375], [5.873, 8.886, 7.814], [4.606, 5.114, 10.259], [0.693, 5.272, 6.952], [5.101, 10.327, 11.472], [5.302, 1.386, 11.905], [3.574, 0.929, 6.159], [9.287, 2.164, 8.75], [5.329, 2.714, 9.67], [3.861, 0.274, 7.634], [3.7, 9.839, 12.039], [2.281, 0.068, 5.647], [0.576, 9.453, 9.343], [2.121, 10.157, 11.787], [0.73, 5.259, 12.48], [6.582, 4.891, 17.423], [1.298, 6.724, 9.694], [9.032, 1.241, 10.057], [3.41, 6.421, 13.669], [2.341, 3.167, 14.883], [7.872, 6.982, 7.698], [10.147, 10.115, 5.596], [5.003, 0.852, 5.361], [6.33, 9.368, 11.985], [0.266, 7.952, 9.81], [0.218, 3.897, 7.616], [6.283, 2.234, 10.89], [2.819, 1.874, 15.832], [9.927, 5.966, 6.18], [1.153, 6.205, 8.179], [5.419, 7.569, 10.319], [7.592, 0.254, 5.37], [1.833, 1.262, 11.992], [3.555, 4.084, 8.124], [7.465, 1.255, 10.365], [2.87, 7.126, 9.812], [6.736, 3.449, 11.821], [0.889, 2.348, 11.308], [6.264, 4.364, 6.366], [4.168, 6.631, 10.614], [9.796, 10.358, 9.776], [0.938, 5.781, 10.953], [4.898, 4.13, 9.038], [9.778, 1.921, 11.376], [6.743, 2.852, 5.916], [3.355, 4.049, 6.499], [0.876, 3.648, 12.237], [0.94, 9.397, 7.749], [4.732, 4.597, 5.81], [8.635, 9.6, 5.898], [7.656, 8.546, 9.799], [4.922, 9.91, 20.206], [8.576, 10.032, 16.326], [3.6, 8.189, 18.499], [6.59, 7.717, 14.598], [4.889, 4.659, 16.361], [7.691, 1.164, 21.966], [2.393, 9.908, 20.0], [1.151, 2.91, 21.588], [7.691, 8.166, 21.977], [8.575, 2.886, 16.252], [7.69, 4.659, 21.972], [5.248, 4.664, 22.014], [5.373, 3.683, 13.399], [5.247, 8.158, 22.017], [4.926, 2.912, 20.201], [8.839, 8.165, 18.415], [8.778, 1.188, 18.365], [8.887, 4.602, 18.349], [3.604, 4.687, 18.371], [6.362, 0.935, 17.69], [6.396, 2.911, 21.594], [10.169, 9.91, 20.209], [5.055, 8.286, 15.73], [1.662, 8.007, 16.854], [7.246, 2.873, 17.895], [5.249, 1.163, 22.017], [7.642, 6.419, 20.017], [6.394, 9.91, 21.598], [3.475, 7.791, 14.486], [9.13, 8.355, 14.057], [9.906, 1.192, 16.598], [1.146, 6.411, 21.59], [2.564, 2.949, 17.821], [2.45, 9.718, 17.828], [7.125, 4.628, 14.071], [3.808, 8.16, 20.486], [6.39, 6.411, 21.598], [4.548, 5.371, 14.292], [8.91, 6.042, 16.072], [9.055, 8.162, 20.499], [0.998, 5.357, 17.655], [7.64, 9.912, 20.013], [7.869, 6.481, 17.774], [4.925, 6.412, 20.198], [10.503, 4.664, 22.019], [9.857, 0.721, 14.622], [2.444, 8.164, 21.964], [5.076, 2.913, 17.424], [10.171, 6.414, 20.205], [2.618, 6.52, 17.824], [7.504, 9.74, 17.935], [3.387, 1.119, 18.292], [3.811, 4.662, 20.482], [7.59, 1.144, 13.398], [2.853, 4.245, 16.062], [2.398, 2.913, 20.0], [6.489, 8.069, 17.359], [2.444, 4.657, 21.957], [4.835, 1.155, 16.298], [3.813, 1.161, 20.483], [9.059, 4.663, 20.497], [10.504, 1.162, 22.017], [10.173, 2.914, 20.205], [1.149, 9.908, 21.59], [0.874, 10.436, 16.86], [9.061, 1.162, 20.494], [2.444, 1.158, 21.954], [4.34, 6.552, 16.663], [10.15, 4.441, 16.687], [2.395, 6.417, 20.004], [10.502, 8.159, 22.021], [7.646, 2.916, 20.011], [7.476, 6.972, 12.002], [1.866, 5.858, 13.512], [7.853, 9.996, 14.362], [0.611, 2.693, 17.49], [3.823, 9.844, 16.388], [0.642, 9.026, 14.884], [5.488, 2.701, 15.05], [8.064, 6.51, 13.886], [3.285, 3.243, 13.571], [8.886, 2.865, 13.652], [0.689, 3.425, 14.933]]}, "notes_on_the_results": {"known_limit": "Where our DFT code holds a lanthanide's 4f shell in the core, it uses pslibrary's PAW files with an added f projector. That projector was set by agreement with VASP, so a repeat in VASP isn't wholly independent. "}, "run_times": ["melt and quench of 2 cells with the learned potential PET-MAD, 64 runs (155 atoms): 2,363 to 4,359 s each on 4 vCPUs (AMD EPYC, Intel Xeon).", "r²SCAN relaxation in our DFT code, 127 runs (155 atoms): 109 to 729 s each on 16 vCPUs (AMD EPYC, Intel Xeon).", "HSE06 single point in our DFT code, 4 runs (155 atoms): 402 to 594 s each on 16 vCPUs (AMD EPYC)."]}